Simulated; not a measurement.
{"formula": "CeS3", "space_group": "P2_1/m", "property": "band gap", "method": {"name": "HSE06, without phonons or spin–orbit coupling, but for the values that name the coupling", "program": "dft", "known_error": "In our three tests on gaps that end in an empty f level, HSE06 without spin–orbit coupling lay 0 to 1.1 eV above the measured optical gap."}, "notes": ["HSE06's band edges were sought on its k-mesh, at points where the ground state's bands lie at or near their edges, and where its own levels pointed to a narrower gap. So a place that symmetry doesn't fix is usually taken from those bands, and is only rough.", "Coordinates of k are in the reciprocal axes of the conventional cell.", "The remaining notes are on the crystal's structure and ground state.", "r²SCAN leaves the 4f electron of trivalent Ce at the Fermi level, which can make an insulator a metal. A partly filled 4f shell has several states in r²SCAN, and a calculation can end in one that is up to 0.1 eV per atom above the lowest."], "caution": "The crystal's structure or ground state is in some doubt; see the notes after the results.", "values": {"band_gap_eV": 1.71, "gap_type": "indirect", "valence_top_at": "near k = (0, 0.14, 0)", "conduction_bottom_at": "near k = (0, 0.31, 0.04)", "least_direct_gap_eV": 1.76, "least_direct_gap_at": "near k = (0, 0.24, 0.44)", "band_gap_with_spin_orbit_eV": 1.61}, "structure": {"cell": {"a": 5.428, "b": 4.048, "c": 8.933, "beta": 97.28}, "sites": [["Ce", "2e", 0.2177, 0.25, 0.346], ["S", "2e", 0.6407, 0.25, 0.8421], ["S", "2e", 0.7356, 0.25, 0.4365], ["S", "2e", 1.0168, 0.25, 0.8322]], "relaxed_in": "r²SCAN+rVV10", "starting_structure": "a calculated one from the Alexandria database"}, "ground_state": {"method": "r²SCAN+rVV10", "program": "dft", "energy_above_hull_meV_per_atom": 0, "band_gap_eV": 0.88, "magnetic_order": "none"}, "notes_on_the_results": {"notes": ["At their nearest, the two edges' k-points lie 0.26 Å⁻¹ apart.", "The gap with spin–orbit coupling is HSE06's, less the 0.10 eV that the coupling takes from the gap in r²SCAN on this structure.", "The remaining notes are on the crystal's structure and ground state.", "Its Ce comes out tetravalent, with no moment, which is doubtful in a compound without N, O, F or Cl: in our tests Ce was trivalent in all 30 such compounds that had a gap and a measured structure, though most of their formulas ask for that. So the real crystal, if it exists, may have moments on Ce, and then a narrower gap or none, whatever the method's usual error."]}, "run_times": {"this_property": ["HSE06 single point with band energies (8 atoms, 80 k-points, bands at 10 k-points): 3.8 min on 16 vCPUs (Intel Xeon).", "r²SCAN single point, 2 runs (8 atoms): 9 s (48 k-points) and 18 s (210 k-points) on 4 vCPUs (Intel Xeon).", "r²SCAN single point with band energies (8 atoms, 120 k-points, bands at 192 k-points): 15 s on 16 vCPUs (Intel Xeon).", "r²SCAN single point with band energies, 2 runs (8 atoms, 120 k-points): 9 s (bands at 15 k-points) and 11 s (bands at 32 k-points) on 4 vCPUs (Intel Xeon).", "r²SCAN+SOC single point with band energies (8 atoms, 80 k-points, with a search for the band edges over many further k-points): 15 s on 16 vCPUs (Intel Xeon).", "Together these used 72 vCPU-minutes.", "Of these, the runs added for a study of the band edges with spin–orbit coupling (methods run: r²SCAN, r²SCAN+SOC) used 11 vCPU-minutes.", "A calculation may also rest on runs that weren't added for it."]}}